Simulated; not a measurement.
{"material": "amorphous SiO₂/largely crystalline HfO₂ with an oxide layer of 50% Al and 50% Sc", "family": "dipole layers between amorphous silica and largely crystalline hafnia", "design": {"dopant": "Sc", "codopant": "Al", "share": 50}, "added_cations_1e14_per_cm2": {"Al": 3.63, "Sc": 3.63}, "method": "Learned potentials made this structure. NEP89 quenched the two films, and PET-MAD relaxed them, and then, with every mass set to 25 u, melted the middle of the stack at 5000 K, held it at 3200 K for 4.5 ps, cooled it to 1400 K in 9 ps and then to 100 K, and relaxed it. r²SCAN at 500 eV (PAW, Γ point, dipole correction) then relaxed it for up to 12 steps, towards 0.12 eV/Å. Atoms tagged 0 stayed where the potentials put them, and those tagged 2 moved as one body. The undoped stacks' and crystalline oxides' values were calculated beforehand in the DFT code, with the same PAW files. A threshold shift is the vacuum step of a blank, which is the same stack with a layer of HfO₂, less this stack's.", "check_against_measurements": "This method missed its check: for six elements, differences between mean shifts were 0.32 V off, where 0.25 was allowed and predicting no change gives 0.44. That supports a large change's direction, and not its size. The other quantities are unchecked. Measured with Al alone, in other stacks: +40 mV for each 10¹⁴/cm² (Suarez-Segovia et al., IEEE Electron Device Letters), and +0.12 V for 0.56 nm of its oxide (Zheng et al., IEEE Transactions on Electron Devices, 2022). Measured with Sc alone, in other stacks: −0.05 V for a whole film of its oxide, with fixed charge taken out (Adachi et al., ECS Transactions 11(4), 157, 2007).", "limits": "There is no silicon channel, gate metal or fixed charge, and the layer was put at the interface by hand. The potentials have no explicit long-range electrostatics. PET-MAD's energies favour large dipoles more than r²SCAN's do, so it probably exaggerates differences between layers. The slab's free faces can set its gap. The melt's height is fixed by an assumed volume for each oxide, which the added thickness mostly repeats.", "note": "This is one small glass. Its step scatters from glass to glass by 0.6 to 1.2 V, depending on the layer, so only the mean of many is a prediction. A state's shares are as the DFT code divides it among the atoms, and another division would give other shares.", "zero_of_the_shifts": "The blank only adds HfO₂ to HfO₂, which should shift nothing, yet its vacuum step lies 0.26 ± 0.05 V from that of the stack with no layer, for an unknown cause. So the zero of these shifts is unsure by about that much, and those from the blank were mostly more negative than the measured ones. This layer's mean shift is negative from the blank and positive from the stack with no layer, so the calculation doesn't show which way it moves a threshold.", "threshold_shift_of_all_cells_V": {"mean": -0.108, "standard_error": 0.071, "cells": 127, "mean_from_the_stack_with_no_layer": 0.156}, "r2SCAN": {"vacuum_step_hafnia_less_silica_eV": -1.957, "slab_gap_eV": 3.621, "highest_filled_state_shares": {"Si": 0.01, "O": 0.91, "Hf": 0.01, "Sc": 0.06, "Al": 0.01}, "lowest_empty_state_shares": {"Si": 0.0, "O": 0.4, "Hf": 0.6, "Sc": 0.0, "Al": 0.0}, "threshold_shift_V": -0.185, "largest_force_left_eV_per_angstrom": 0.069, "dopants": {"Al": {"effective_coordination_number": 4.24, "oxygen_bond_angstrom": 1.8, "share_of_its_oxygens_on_Si": 0.38, "share_of_its_oxygens_on_Hf": 0.5}, "Sc": {"effective_coordination_number": 5.06, "oxygen_bond_angstrom": 2.088, "share_of_its_oxygens_on_Si": 0.21, "share_of_its_oxygens_on_Hf": 0.74}}, "Si_O_Si_bridges": 43, "oxygens_on_one_Si": 10, "O_O_bonds": 0}, "structure_from_the_learned_potentials": {"cell_angstrom": [10.5, 10.5, 29.0], "elements": "Si Si O O O Si O Si Si O O Si O O Si O O O O O O Si O O Si Si Si Si O O O Si O O O O Si O Si O O O O O Si O O O Si O O Si O Si O O Si O O O Si O Si O O O O O Si O Si O Hf O Hf O O O O O O O O O Hf Hf Hf Hf O O O O O O O Hf Hf Hf O O O O O Hf Hf O O O O Hf O Hf O O O Hf O Hf Hf O Hf O O Hf O O O O Hf Hf Hf O Hf O O O O O Hf O Hf O O O Sc O O O Sc O Al O Sc O O Al O O Al O O O Sc Al", "tags": "11010011101110000100101101000010011000100000001101111100010111110011101111111111112121212122211211222122222122221212212212121221212111212111122211111111111111111111", "positions_angstrom": [[3.13, 6.793, 13.021], [5.636, 7.469, 9.73], [6.332, 1.3, 5.415], [3.76, 5.44, 12.416], [5.314, 8.679, 8.623], [4.929, 1.329, 6.269], [4.377, 3.09, 13.025], [7.454, 4.128, 10.691], [0.059, 1.472, 11.635], [9.841, 3.925, 7.142], [5.822, 4.196, 10.988], [8.447, 2.741, 13.161], [0.625, 3.039, 11.56], [1.359, 10.039, 5.662], [8.41, 9.022, 7.609], [3.289, 8.158, 5.842], [5.456, 6.79, 6.638], [8.09, 5.517, 11.265], [3.045, 9.826, 7.855], [9.927, 9.384, 7.18], [4.358, 6.552, 10.157], [8.284, 3.799, 7.604], [2.918, 2.44, 10.474], [8.74, 4.369, 13.556], [10.483, 0.13, 6.307], [8.728, 5.793, 12.722], [7.74, 1.018, 6.19], [6.879, 6.454, 7.333], [4.402, 2.863, 6.349], [0.426, 1.409, 7.177], [9.583, 0.613, 10.609], [3.821, 6.833, 6.621], [3.861, 0.31, 5.579], [4.973, 1.224, 14.841], [10.313, 3.522, 15.708], [8.003, 7.577, 7.004], [0.567, 2.962, 7.568], [3.082, 6.84, 8.1], [1.611, 3.428, 10.323], [7.867, 2.301, 7.176], [8.279, 9.181, 9.201], [9.19, 0.723, 5.436], [6.716, 6.516, 8.952], [3.444, 5.372, 5.995], [4.472, 10.071, 8.628], [1.948, 3.514, 6.994], [8.41, 0.03, 15.356], [3.939, 0.029, 10.117], [2.856, 9.693, 6.224], [6.105, 5.004, 13.461], [7.987, 2.886, 11.587], [3.313, 5.724, 9.268], [6.129, 8.05, 11.101], [3.867, 1.769, 13.774], [8.104, 3.951, 9.196], [0.556, 2.949, 9.186], [3.469, 4.04, 6.944], [10.389, 8.542, 10.884], [7.447, 10.14, 6.971], [2.611, 3.899, 16.644], [5.036, 4.432, 12.428], [1.424, 0.563, 11.452], [0.526, 7.777, 12.176], [10.218, 6.393, 12.504], [3.98, 4.497, 8.449], [5.157, 0.792, 7.802], [2.084, 7.428, 11.927], [7.337, 2.087, 14.089], [2.988, 0.916, 11.103], [7.414, 4.981, 6.908], [9.102, 9.546, 10.624], [8.28, 9.332, 12.036], [7.656, 6.553, 19.444], [5.812, 5.733, 18.914], [7.724, 1.431, 19.431], [5.666, 3.972, 16.23], [9.639, 7.601, 19.627], [7.724, 7.775, 17.84], [0.932, 2.34, 17.678], [3.667, 0.813, 17.538], [5.875, 0.304, 19.323], [0.541, 10.134, 18.265], [2.521, 9.589, 23.576], [6.079, 8.009, 19.975], [2.519, 2.905, 22.051], [1.279, 7.848, 15.43], [6.019, 8.154, 22.056], [1.016, 6.579, 19.334], [4.269, 6.751, 21.57], [2.367, 2.81, 19.86], [9.521, 9.586, 23.581], [7.769, 9.273, 21.764], [2.519, 1.529, 23.523], [7.826, 2.517, 17.762], [1.063, 7.61, 17.58], [4.271, 0.24, 23.148], [4.829, 8.672, 15.2], [9.587, 8.796, 17.829], [2.52, 6.78, 23.526], [0.77, 9.273, 21.76], [0.772, 6.752, 21.569], [6.011, 9.977, 16.339], [0.769, 4.023, 21.758], [6.02, 2.906, 22.051], [7.771, 0.239, 23.149], [2.517, 4.338, 23.577], [7.768, 6.753, 21.57], [0.521, 4.808, 18.494], [4.268, 1.502, 21.567], [7.77, 5.489, 23.149], [0.772, 1.501, 21.565], [9.52, 2.905, 22.05], [9.571, 2.222, 19.873], [6.021, 4.334, 23.58], [8.247, 10.166, 18.566], [4.269, 5.489, 23.152], [7.771, 1.501, 21.566], [6.303, 9.247, 18.15], [0.77, 5.489, 23.148], [9.52, 6.776, 23.524], [0.888, 1.318, 19.395], [4.27, 4.023, 21.763], [2.483, 7.961, 19.905], [9.52, 8.155, 22.055], [2.81, 9.01, 15.834], [4.273, 9.276, 21.759], [9.52, 1.525, 23.519], [9.723, 1.657, 13.038], [2.521, 8.156, 22.054], [4.204, 1.508, 19.403], [0.771, 0.24, 23.147], [2.845, 5.53, 19.1], [4.277, 6.923, 19.437], [9.801, 8.265, 15.894], [6.019, 9.583, 23.585], [4.256, 7.879, 13.438], [9.52, 4.336, 23.578], [2.609, 0.218, 19.741], [6.652, 5.397, 15.307], [8.28, 4.79, 19.059], [9.422, 3.84, 17.441], [6.021, 1.523, 23.518], [7.77, 4.023, 21.761], [6.017, 6.774, 23.526], [8.936, 9.154, 14.263], [7.876, 7.045, 13.474], [2.086, 4.981, 10.078], [6.424, 9.41, 13.925], [4.161, 2.557, 16.419], [5.653, 7.039, 15.795], [1.371, 2.873, 15.926], [3.65, 0.716, 12.579], [2.632, 9.563, 18.056], [2.605, 2.102, 14.805], [8.197, 5.09, 16.484], [6.767, 0.563, 14.891], [0.429, 8.639, 13.604], [4.37, 3.192, 18.318], [6.871, 8.357, 12.569], [6.159, 2.727, 19.96], [2.221, 6.503, 14.373], [4.384, 8.384, 18.02], [6.324, 3.937, 18.221], [2.244, 3.963, 18.399]]}, "structure_after_r2SCAN": {"cell_angstrom": [10.5, 10.5, 29.0], "elements": "Si Si O O O Si O Si Si O O Si O O Si O O O O O O Si O O Si Si Si Si O O O Si O O O O Si O Si O O O O O Si O O O Si O O Si O Si O O Si O O O Si O Si O O O O O Si O Si O Hf O Hf O O O O O O O O O Hf Hf Hf Hf O O O O O O O Hf Hf Hf O O O O O Hf Hf O O O O Hf O Hf O O O Hf O Hf Hf O Hf O O Hf O O O O Hf Hf Hf O Hf O O O O O Hf O Hf O O O Sc O O O Sc O Al O Sc O O Al O O Al O O O Sc Al", "tags": "11010011101110000100101101000010011000100000001101111100010111110011101111111111112121212122211211222122222122221212212212121221212111212111122211111111111111111111", "positions_angstrom": [[3.354, 6.839, 12.986], [5.663, 7.485, 9.734], [6.332, 1.3, 5.415], [3.88, 5.431, 12.406], [5.314, 8.679, 8.623], [4.929, 1.329, 6.269], [4.665, 3.074, 12.894], [7.549, 4.208, 10.679], [0.129, 1.503, 11.58], [9.841, 3.925, 7.142], [5.937, 4.315, 10.915], [8.609, 2.827, 13.134], [0.692, 3.072, 11.543], [1.359, 10.039, 5.662], [8.41, 9.022, 7.609], [3.289, 8.158, 5.842], [5.456, 6.79, 6.638], [8.291, 5.567, 11.205], [3.045, 9.826, 7.855], [9.927, 9.384, 7.18], [4.389, 6.566, 10.151], [8.284, 3.799, 7.604], [2.956, 2.467, 10.414], [8.935, 4.477, 13.542], [10.483, 0.13, 6.307], [8.998, 5.862, 12.615], [7.74, 1.018, 6.19], [6.879, 6.454, 7.333], [4.402, 2.863, 6.349], [0.426, 1.409, 7.177], [9.645, 0.631, 10.567], [3.821, 6.833, 6.621], [3.861, 0.31, 5.579], [5.24, 1.209, 14.673], [10.88, 4.04, 15.645], [8.003, 7.577, 7.004], [0.567, 2.962, 7.568], [3.082, 6.84, 8.1], [1.646, 3.455, 10.287], [7.867, 2.301, 7.176], [8.279, 9.181, 9.201], [9.19, 0.723, 5.436], [6.716, 6.516, 8.952], [3.444, 5.372, 5.995], [4.472, 10.071, 8.628], [1.948, 3.514, 6.994], [8.721, 0.145, 15.074], [3.965, 0.033, 10.104], [2.856, 9.693, 6.224], [6.279, 5.099, 13.368], [8.084, 2.982, 11.599], [3.34, 5.74, 9.267], [6.213, 8.038, 11.099], [4.106, 1.792, 13.668], [8.104, 3.951, 9.196], [0.556, 2.949, 9.186], [3.469, 4.04, 6.944], [10.592, 8.59, 10.746], [7.447, 10.14, 6.971], [3.138, 3.985, 16.55], [5.201, 4.494, 12.379], [1.482, 0.592, 11.412], [0.781, 7.856, 12.045], [10.469, 6.46, 12.357], [3.98, 4.497, 8.449], [5.157, 0.792, 7.802], [2.348, 7.504, 11.853], [7.526, 2.248, 14.125], [3.038, 0.954, 11.061], [7.414, 4.981, 6.908], [9.241, 9.538, 10.546], [8.486, 9.254, 11.967], [8.334, 6.709, 19.302], [6.512, 5.858, 18.861], [8.345, 1.616, 19.29], [6.134, 4.039, 16.03], [10.298, 7.818, 19.567], [8.374, 7.946, 17.714], [1.21, 2.384, 17.406], [4.246, 0.997, 17.42], [6.509, 0.492, 19.143], [1.21, 10.264, 18.211], [3.199, 9.777, 23.406], [6.736, 8.233, 19.801], [3.197, 3.093, 21.88], [1.676, 8.055, 15.317], [6.696, 8.342, 21.886], [1.664, 6.715, 19.196], [4.947, 6.939, 21.4], [3.004, 2.986, 19.656], [10.198, 9.773, 23.41], [8.446, 9.461, 21.593], [3.196, 1.717, 23.352], [8.461, 2.68, 17.649], [1.541, 7.689, 17.439], [4.949, 0.428, 22.977], [5.243, 8.664, 15.22], [10.219, 8.966, 17.784], [3.197, 6.967, 23.355], [1.447, 9.46, 21.59], [1.45, 6.94, 21.399], [6.447, 10.099, 16.217], [1.447, 4.21, 21.587], [6.697, 3.094, 21.88], [8.448, 0.426, 22.978], [3.195, 4.526, 23.407], [8.445, 6.941, 21.399], [1.317, 4.905, 18.436], [4.946, 1.69, 21.396], [8.448, 5.677, 22.979], [1.45, 1.689, 21.394], [10.197, 3.093, 21.88], [10.22, 2.428, 19.713], [6.698, 4.522, 23.409], [8.875, 10.365, 18.396], [4.947, 5.677, 22.981], [8.448, 1.689, 21.396], [6.966, 9.432, 17.994], [1.448, 5.676, 22.978], [10.198, 6.964, 23.353], [1.519, 1.528, 19.202], [4.948, 4.211, 21.592], [3.156, 8.152, 19.712], [10.197, 8.343, 21.884], [3.25, 9.13, 15.792], [4.95, 9.463, 21.589], [10.197, 1.713, 23.349], [9.827, 1.707, 12.991], [3.198, 8.343, 21.883], [4.853, 1.701, 19.242], [1.448, 0.428, 22.976], [3.569, 5.769, 18.962], [4.988, 7.127, 19.268], [10.274, 8.551, 15.828], [6.697, 9.771, 23.414], [4.518, 7.849, 13.486], [10.198, 4.524, 23.407], [3.261, 0.423, 19.629], [7.18, 5.431, 15.106], [9.186, 5.045, 19.017], [10.091, 3.982, 17.445], [6.698, 1.711, 23.347], [8.448, 4.211, 21.59], [6.694, 6.962, 23.355], [9.219, 9.166, 14.161], [8.144, 7.048, 13.44], [2.102, 5.012, 10.069], [6.675, 9.422, 13.839], [4.643, 2.67, 16.234], [6.21, 7.06, 15.679], [1.808, 3.111, 15.821], [3.72, 0.755, 12.518], [3.251, 9.716, 17.984], [2.923, 2.219, 14.728], [8.491, 5.093, 16.574], [7.042, 0.614, 14.737], [0.7, 8.724, 13.455], [4.946, 3.414, 18.16], [7.063, 8.331, 12.512], [6.799, 2.924, 19.778], [2.407, 6.576, 14.311], [5.037, 8.517, 17.784], [6.964, 4.12, 17.919], [3.12, 4.21, 18.295]]}, "run_times": ["melt and quench of 2 cells with the learned potential PET-MAD, 64 runs (164 atoms): 2,060 to 5,225 s each on 4 vCPUs (AMD EPYC, Intel Xeon).", "r²SCAN relaxation, 128 runs (164 atoms): 98 to 963 s each on 16 vCPUs (AMD EPYC, Intel Xeon).", "HSE06 single point, 4 runs (164 atoms): 377 to 1,376 s each on 16 vCPUs (AMD EPYC, Intel Xeon)."]}